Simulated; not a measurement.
{"material": "amorphous SiO₂/largely crystalline HfO₂ with an oxide layer of 75% Sc and 25% Gd", "family": "dipole layers between amorphous silica and largely crystalline hafnia", "design": {"dopant": "Sc", "codopant": "Gd", "share": 25}, "added_cations_1e14_per_cm2": {"Gd": 1.81, "Sc": 5.44}, "method": "Learned potentials made this structure. NEP89 quenched the two films, and PET-MAD relaxed them, and then, with every mass set to 25 u, melted the middle of the stack at 5000 K, held it at 3200 K for 4.5 ps, cooled it to 1400 K in 9 ps and then to 100 K, and relaxed it. r²SCAN in VASP at 420 eV (PAW, Γ point, dipole correction) then relaxed it for up to 12 steps, towards 0.12 eV/Å. Atoms tagged 0 stayed where the potentials put them, and those tagged 2 moved as one body. A threshold shift is the vacuum step of a blank, which is the same stack with a layer of HfO₂, less this stack's. The learned potential is poor for open 4f shells, so it melted Y in place of Gd, and only the DFT relaxation tells the two apart. There Gd is trivalent, with its 4f electrons held in the core, so their levels are left out of the gap. Our DFT code has no PAW file of Eu, Gd or Yb with 4f in the core, so VASP calculated these cells. The undoped ones are our DFT code's.", "check_against_measurements": "This method missed its check: for six elements, differences between mean shifts were 0.32 V off, where 0.25 was allowed and predicting no change gives 0.44. That supports a large change's direction, and not its size. The other quantities are unchecked. Measured with Gd alone, in other stacks: about −0.35 V from a cap of unknown dose, though +0.11 V without the gate's silicon overlayer (Caraveo-Frescas et al., Applied Physics Letters, 2012). Measured with Sc alone, in other stacks: −0.05 V for a whole film of its oxide, with fixed charge taken out (Adachi et al., ECS Transactions 11(4), 157, 2007).", "limits": "There is no silicon channel, gate metal or fixed charge, and the layer was put at the interface by hand. The potentials have no explicit long-range electrostatics. PET-MAD's energies favour large dipoles more than r²SCAN's do, so it probably exaggerates differences between layers. The slab's free faces can set its gap. The melt's height is fixed by an assumed volume for each oxide, which the added thickness mostly repeats.", "note": "This is one small glass. Its step scatters from glass to glass by 0.6 to 1.2 V, depending on the layer, so only the mean of many is a prediction. A state's shares are of its weight inside VASP's PAW spheres, and another division would give other shares.", "zero_of_the_shifts": "The blank only adds HfO₂ to HfO₂, which should shift nothing, yet its vacuum step lies 0.26 ± 0.05 V from that of the stack with no layer, for an unknown cause. So the zero of these shifts is unsure by about that much, and those from the blank were mostly more negative than the measured ones.", "threshold_shift_of_all_cells_V": {"mean": -0.302, "standard_error": 0.073, "cells": 128, "mean_from_the_stack_with_no_layer": -0.037}, "r2SCAN": {"vacuum_step_hafnia_less_silica_eV": -2.46, "slab_gap_eV": 3.402, "highest_filled_state_shares": {"O": 0.95, "Si": 0.01, "Hf": 0.0, "Gd": 0.02, "Sc": 0.02}, "lowest_empty_state_shares": {"O": 0.14, "Si": 0.0, "Hf": 0.85, "Gd": 0.0, "Sc": 0.01}, "threshold_shift_V": 0.536, "largest_force_left_eV_per_angstrom": 0.178, "dopants": {"Gd": {"effective_coordination_number": 5.72, "oxygen_bond_angstrom": 2.295, "share_of_its_oxygens_on_Si": 0.38, "share_of_its_oxygens_on_Hf": 0.46}, "Sc": {"effective_coordination_number": 5.69, "oxygen_bond_angstrom": 2.137, "share_of_its_oxygens_on_Si": 0.22, "share_of_its_oxygens_on_Hf": 0.74}}, "Si_O_Si_bridges": 45, "oxygens_on_one_Si": 7, "O_O_bonds": 0}, "structure_from_the_learned_potentials": {"cell_angstrom": [10.5, 10.5, 29.0], "elements": "O O O O O Si O Si O O O O Si O Si O Si O Si O O O O Si O Si Si Si O Si O O O Si O Si Si O Si Si O O Si O O Si O Si O O O O O O O Si Si O O O O Si O O O O O O Si O O Si O O O O Hf O Hf Hf Hf Hf O O O O O O O Hf O O O O O O Hf O Hf Hf O O O O O O Hf O O O O Hf O Hf O O O Hf O Hf O O O O Hf O O O O O Hf Hf Hf O O Hf Hf O O Hf O Hf Hf Hf Gd O Sc O O Sc O O O O O O O Gd O Sc Sc Sc Sc O", "tags": "11101000101010011001111111101001000111111101001000110011101000000100001011211122222121222121112122121111212211212121222222112212221211111211211211111111111111111111", "positions_angstrom": [[4.13, 1.93, 10.274], [2.369, 7.816, 10.106], [6.75, 6.612, 12.993], [7.817, 4.798, 8.149], [0.458, 3.974, 12.145], [1.522, 1.25, 6.399], [5.402, 3.393, 7.892], [4.64, 0.647, 6.53], [3.868, 5.96, 12.404], [2.52, 8.545, 5.579], [3.82, 4.61, 9.93], [1.077, 5.396, 6.879], [4.433, 0.517, 9.586], [9.558, 6.74, 8.11], [8.636, 4.002, 6.993], [9.532, 0.932, 9.47], [1.134, 8.049, 11.145], [3.071, 0.876, 6.284], [10.462, 2.067, 8.752], [1.576, 8.671, 12.574], [0.491, 6.618, 11.394], [7.809, 6.916, 10.122], [4.101, 9.075, 13.239], [10.094, 5.282, 11.66], [0.179, 1.19, 11.82], [2.51, 8.911, 13.834], [5.336, 9.722, 12.124], [1.106, 8.886, 6.296], [4.053, 2.314, 15.76], [4.436, 5.568, 5.897], [0.708, 10.421, 5.836], [0.812, 2.813, 9.914], [4.964, 9.688, 5.896], [10.241, 6.297, 6.691], [1.336, 2.779, 5.793], [8.108, 0.108, 13.109], [4.531, 4.929, 11.37], [2.704, 7.611, 14.789], [4.011, 2.136, 11.886], [9.923, 0.123, 10.838], [5.947, 5.496, 10.836], [9.455, 4.953, 10.176], [2.011, 4.146, 6.425], [0.22, 9.25, 10.522], [1.316, 8.785, 7.923], [4.153, 4.334, 8.377], [2.43, 2.325, 12.161], [5.995, 3.208, 6.368], [0.04, 7.7, 5.913], [4.352, 5.691, 7.518], [8.613, 10.154, 11.655], [8.953, 10.103, 14.438], [7.597, 3.036, 6.262], [9.241, 5.176, 6.024], [3.038, 10.203, 9.485], [0.979, 2.59, 11.508], [6.672, 6.851, 11.338], [9.753, 3.099, 7.734], [5.653, 8.133, 11.544], [5.626, 4.54, 5.503], [3.855, 8.33, 7.817], [4.02, 8.399, 6.188], [4.667, 7.1, 5.452], [5.421, 1.825, 5.764], [1.115, 1.322, 7.944], [5.462, 10.294, 10.592], [2.792, 3.655, 7.778], [5.012, 0.698, 8.114], [2.661, 8.774, 8.84], [3.067, 4.83, 5.383], [4.759, 3.53, 12.204], [8.626, 5.834, 9.079], [5.947, 3.2, 19.684], [6.001, 0.148, 19.94], [2.318, 2.05, 23.615], [5.567, 8.602, 15.663], [0.59, 9.253, 19.468], [3.507, 6.819, 17.498], [7.567, 8.447, 23.188], [2.316, 5.861, 22.093], [0.567, 8.448, 23.191], [0.567, 3.197, 23.19], [7.568, 6.974, 21.8], [9.502, 0.534, 19.968], [0.566, 9.699, 21.606], [6.625, 3.547, 15.157], [0.568, 1.726, 21.801], [5.818, 7.302, 23.614], [0.568, 4.449, 21.608], [0.461, 3.872, 16.182], [9.315, 9.741, 23.562], [2.464, 5.529, 19.976], [3.174, 1.667, 19.429], [0.892, 7.267, 18.64], [9.316, 2.05, 23.614], [6.222, 4.927, 17.498], [4.068, 8.447, 23.192], [7.566, 1.724, 21.8], [4.991, 4.105, 16.159], [5.816, 5.861, 22.092], [0.26, 8.436, 16.363], [8.496, 3.305, 18.631], [5.378, 5.793, 19.982], [9.289, 8.446, 19.532], [2.317, 7.3, 23.617], [7.408, 6.896, 18.627], [5.816, 0.612, 22.09], [9.317, 7.3, 23.616], [6.635, 0.706, 15.736], [3.789, 0.16, 17.286], [4.065, 4.447, 21.609], [2.794, 1.882, 17.341], [7.566, 9.698, 21.605], [1.732, 6.94, 16.492], [4.065, 9.697, 21.607], [8.014, 1.704, 13.307], [2.314, 9.742, 23.565], [2.316, 0.612, 22.091], [0.567, 6.975, 21.801], [9.317, 0.612, 22.089], [5.817, 2.051, 23.615], [5.816, 4.493, 23.567], [1.855, 5.126, 15.67], [9.259, 5.586, 19.974], [7.567, 3.196, 23.191], [4.067, 1.725, 21.802], [3.672, 3.743, 17.825], [4.066, 6.974, 21.804], [7.565, 4.448, 21.607], [2.314, 4.492, 23.567], [9.758, 1.825, 18.508], [9.317, 5.861, 22.092], [7.261, 9.003, 19.472], [9.098, 5.575, 12.847], [7.85, 9.328, 17.622], [4.113, 3.486, 19.768], [3.788, 7.12, 19.416], [9.316, 4.49, 23.564], [1.27, 2.013, 16.026], [7.978, 2.096, 15.235], [5.817, 9.742, 23.564], [0.52, 5.267, 19.222], [7.252, 4.769, 19.277], [4.067, 3.196, 23.192], [4.611, 0.216, 15.16], [2.138, 10.175, 14.755], [0.374, 10.44, 15.932], [9.3, 1.289, 16.646], [10.36, 5.601, 17.25], [9.172, 7.422, 17.653], [2.657, 8.862, 19.659], [6.614, 9.884, 13.208], [0.849, 0.207, 18.045], [9.287, 3.773, 15.198], [0.76, 3.335, 18.312], [5.303, 8.382, 18.894], [5.212, 5.877, 15.285], [7.829, 5.451, 14.502], [4.625, 0.866, 12.714], [5.976, 7.043, 16.998], [4.21, 10.236, 19.216], [7.435, 9.295, 15.686], [4.813, 7.059, 13.71], [7.893, 7.152, 15.985]]}, "structure_after_r2SCAN": {"cell_angstrom": [10.5, 10.5, 29.0], "elements": "O O O O O Si O Si O O O O Si O Si O Si O Si O O O O Si O Si Si Si O Si O O O Si O Si Si O Si Si O O Si O O Si O Si O O O O O O O Si Si O O O O Si O O O O O O Si O O Si O O O O Hf O Hf Hf Hf Hf O O O O O O O Hf O O O O O O Hf O Hf Hf O O O O O O Hf O O O O Hf O Hf O O O Hf O Hf O O O O Hf O O O O O Hf Hf Hf O O Hf Hf O O Hf O Hf Hf Hf Gd O Sc O O Sc O O O O O O O Gd O Sc Sc Sc Sc O", "tags": "11101000101010011001111111101001000111111101001000110011101000000100001011211122222121222121112122121111212211212121222222112212221211111211211211111111111111111111", "positions_angstrom": [[4.084, 1.933, 10.259], [2.413, 7.771, 10.076], [6.82, 6.722, 12.926], [7.817, 4.798, 8.149], [0.355, 3.819, 12.174], [1.522, 1.25, 6.399], [5.402, 3.393, 7.892], [4.64, 0.647, 6.53], [3.897, 5.953, 12.355], [2.52, 8.545, 5.579], [3.853, 4.608, 9.93], [1.077, 5.396, 6.879], [4.408, 0.53, 9.562], [9.558, 6.74, 8.11], [8.636, 4.002, 6.993], [9.544, 0.881, 9.396], [1.127, 7.913, 11.055], [3.071, 0.876, 6.284], [10.462, 2.067, 8.752], [1.499, 8.537, 12.501], [0.587, 6.437, 11.283], [7.807, 6.911, 10.074], [4.073, 9.026, 13.044], [10.108, 5.18, 11.616], [0.207, 1.02, 11.734], [2.517, 8.829, 13.668], [5.332, 9.646, 11.985], [1.106, 8.886, 6.296], [3.977, 2.186, 15.554], [4.436, 5.568, 5.897], [0.708, 10.421, 5.836], [0.8, 2.783, 9.933], [4.964, 9.688, 5.896], [10.241, 6.297, 6.691], [1.336, 2.779, 5.793], [8.116, -0.004, 12.927], [4.563, 4.896, 11.364], [2.787, 7.553, 14.64], [3.984, 2.107, 11.872], [9.926, -0.004, 10.709], [6.028, 5.401, 10.889], [9.414, 4.892, 10.16], [2.011, 4.146, 6.425], [0.181, 9.092, 10.429], [1.316, 8.785, 7.923], [4.153, 4.334, 8.377], [2.404, 2.265, 12.179], [5.995, 3.208, 6.368], [0.04, 7.7, 5.913], [4.352, 5.691, 7.518], [8.562, 10.065, 11.458], [9.014, 9.917, 14.186], [7.597, 3.036, 6.262], [9.241, 5.176, 6.024], [3.018, 10.199, 9.504], [0.952, 2.471, 11.508], [6.679, 6.839, 11.274], [9.753, 3.099, 7.734], [5.624, 8.09, 11.366], [5.626, 4.54, 5.503], [3.855, 8.33, 7.817], [4.02, 8.399, 6.188], [4.667, 7.1, 5.452], [5.421, 1.825, 5.764], [1.115, 1.322, 7.944], [5.483, 10.303, 10.51], [2.792, 3.655, 7.778], [5.012, 0.698, 8.114], [2.661, 8.774, 8.84], [3.067, 4.83, 5.383], [4.738, 3.494, 12.212], [8.626, 5.834, 9.079], [6.038, 3.049, 19.444], [6.129, 0.006, 19.618], [2.465, 1.958, 23.269], [5.589, 8.379, 15.387], [0.74, 9.108, 19.145], [3.624, 6.61, 17.234], [7.714, 8.356, 22.842], [2.463, 5.77, 21.747], [0.714, 8.357, 22.844], [0.714, 3.106, 22.844], [7.714, 6.883, 21.454], [9.613, 0.446, 19.658], [0.713, 9.608, 21.26], [6.563, 3.309, 15.066], [0.715, 1.635, 21.454], [5.965, 7.211, 23.268], [0.715, 4.358, 21.261], [0.543, 3.757, 15.863], [9.462, 9.65, 23.215], [2.578, 5.425, 19.676], [3.16, 1.395, 19.251], [0.999, 7.12, 18.339], [9.463, 1.958, 23.268], [6.223, 4.755, 17.285], [4.215, 8.356, 22.845], [7.713, 1.633, 21.454], [4.924, 3.954, 15.963], [5.963, 5.77, 21.746], [0.334, 8.276, 16.119], [8.583, 3.17, 18.291], [5.555, 5.712, 19.704], [9.426, 8.351, 19.217], [2.464, 7.209, 23.27], [7.535, 6.722, 18.37], [5.963, 0.52, 21.744], [9.464, 7.209, 23.269], [6.713, 0.489, 15.564], [3.82, 0.018, 17.054], [4.212, 4.356, 21.263], [2.744, 1.678, 17.131], [7.713, 9.607, 21.258], [1.835, 6.772, 16.256], [4.212, 9.606, 21.261], [8.03, 1.583, 13.18], [2.461, 9.651, 23.218], [2.463, 0.521, 21.745], [0.714, 6.884, 21.455], [9.464, 0.521, 21.743], [5.964, 1.96, 23.269], [5.963, 4.402, 23.22], [2.035, 4.961, 15.44], [9.409, 5.456, 19.647], [7.714, 3.105, 22.844], [4.214, 1.634, 21.455], [3.717, 3.486, 17.674], [4.214, 6.882, 21.458], [7.712, 4.357, 21.261], [2.461, 4.401, 23.221], [9.864, 1.702, 18.191], [9.464, 5.77, 21.745], [7.395, 8.858, 19.161], [9.148, 5.586, 12.797], [7.927, 9.119, 17.313], [4.2, 3.187, 19.562], [3.946, 6.947, 19.134], [9.463, 4.399, 23.218], [1.236, 1.886, 15.788], [7.978, 1.946, 15.107], [5.964, 9.651, 23.217], [0.661, 5.124, 18.92], [7.355, 4.614, 18.975], [4.214, 3.105, 22.845], [4.667, 0.126, 14.949], [2.138, 10.094, 14.575], [0.354, 10.266, 15.639], [9.308, 1.06, 16.425], [10.507, 5.462, 16.944], [9.289, 7.258, 17.376], [2.769, 8.65, 19.364], [6.611, 9.787, 13.076], [0.98, 0.104, 17.764], [9.281, 3.603, 15.05], [0.859, 3.208, 18.011], [5.429, 8.224, 18.595], [5.301, 5.687, 15.067], [7.754, 5.265, 14.336], [4.631, 0.824, 12.643], [6.05, 6.849, 16.792], [4.314, 10.045, 18.941], [7.479, 9.05, 15.364], [4.866, 7.058, 13.67], [7.942, 6.965, 15.765]]}, "run_times": ["melt and quench of 2 cells with the learned potential PET-MAD, 64 runs (164 atoms): 2,049 to 6,253 s each on 4 vCPUs (AMD EPYC, Intel Xeon).", "r²SCAN relaxation in VASP, 128 runs (164 atoms): 1,185 to 4,456 s each on 16 vCPUs (AMD EPYC, Intel Xeon).", "HSE06 single point in VASP, 4 runs (164 atoms): 1,251 to 1,996 s each on 16 vCPUs (AMD EPYC, Intel Xeon)."]}